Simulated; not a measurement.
{"formula": "K3Er2SbTe6", "space_group": "C2/m", "property": "band gap", "method": {"name": "HSE06, without phonons or spin–orbit coupling, but for the values that name the coupling", "program": "our DFT code", "known_error": "In our tests on six semiconductors with 4f electrons in the core, HSE06's gap was narrower than the measured one, mostly an edge of absorption, by 0.35 eV on average and by up to 0.6."}, "notes": ["HSE06's band edges were sought on its k-mesh, at points where the ground state's bands lie at or near their edges, and where its own levels pointed to a narrower gap. So a place that symmetry doesn't fix is usually taken from those bands, and is only rough.", "Real 4f levels can lie within the gap, and absorb light below it.", "Coordinates of k are in the reciprocal axes of the conventional cell.", "The remaining notes are on the crystal's structure and ground state.", "Er is calculated as trivalent, with its 4f electrons held in the core, so their moment and levels are left out. Its PAW file is pslibrary's, regenerated with an added f projector that was set by agreement with VASP.", "The ground state's values with spin–orbit coupling are our DFT code's without it, plus the changes that VASP finds in r²SCAN, since our DFT code can't add it with our PAW files that hold 4f electrons in the core."], "caution": "The crystal's structure or ground state is in some doubt; see the notes after the results.", "structure": {"cell": {"a": 7.702, "b": 13.338, "c": 8.479, "beta": 107.63}, "sites": [["K", "2a", 0, 0, 0], ["K", "4g", 0, 0.3344, 0], ["Er", "4h", 0, 0.1668, 0.5], ["Sb", "2d", 0, 0.5, 0.5], ["Te", "4i", 0.2349, 0, 0.7082], ["Te", "8j", 0.2368, 0.3328, 0.7086]], "relaxed_in": "r²SCAN+rVV10", "starting_structure": "a calculated one from the Alexandria database"}, "values": {"band_gap_eV": 2.5, "gap_type": "indirect", "valence_top_at": "near k = (0.22, 0, −0.07)", "conduction_bottom_at": "zone-boundary point k = (0, 1, 0)", "least_direct_gap_eV": 2.61, "least_direct_gap_at": "near k = (0.02, 0.48, 0)", "band_gap_with_spin_orbit_eV": 2.32, "least_direct_gap_with_spin_orbit_eV": 2.39}, "ground_state": {"method": "r²SCAN+rVV10", "program": "our DFT code", "energy_above_hull_meV_per_atom": 2, "band_gap_eV": 2.16, "band_gap_with_spin_orbit_eV": 1.99, "magnetic_order_without_4f_moments": "none"}, "notes_on_the_results": {"notes": ["The gap with spin–orbit coupling is HSE06's, less the 0.18 eV that the coupling takes from the gap in VASP's r²SCAN on this structure. That is only an estimate, and may be too wide, since VASP's band edges weren't searched for. The least direct gap with it is estimated in the same way. The coupling can't be added in our DFT code, since our PAW files with 4f electrons in the core are only scalar-relativistic.", "The remaining notes are on the crystal's structure and ground state.", "The ground state's band edges weren't searched for again with spin–orbit coupling, so its gap with that may be too wide."]}, "run_times": {"this_property": ["Our DFT code, HSE06 single point with band energies (12 atoms, 3×3×3 k-mesh, bands at 9 k-points): 4.5 min on 16 vCPUs (Intel Xeon)."]}}